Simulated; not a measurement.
{"material": "amorphous Si₀.₆Ga₀.₄O₁.₈ on Si", "family": "amorphous insulators on silicon, germanium and other cubic channels", "design": {"channel": "Si", "host": "Si", "guest": "Ga", "share": 0.4, "nitrogen": 0}, "what": "one cell of amorphous Si₀.₆Ga₀.₄O₁.₈", "formula": "Ga16O72Si24", "method": "Quenched from the melt with the learned potential PET-MAD, which also gave the vibrations, and relaxed with its cell in r²SCAN (our DFT code). The gap with vibrations is from one snapshot, so its difference from the gap at rest is noisy. A gap is at Γ. It passes over one filled level for every 20 anions, and up to as many empty ones that are spread over fewer than ten atoms. The optical permittivity is from r²SCAN in VASP.", "check_against_measurements": {"summary": "This method failed its check, against internal photoemission from one group on 12 channels and photoemission from seven groups on silicon. Between channels, a change in the insulator's conduction edge over the channel's valence edge was 0.68 eV off (root mean square), where 0.5 was allowed and predicting no change gives 0.70. A change of insulator was 0.69 eV off for electrons, against 0.64, and 0.87 for holes, against 0.92. Without silica, both were about twice as far off as predicting no change. Against internal photoemission, the conduction edges of insulators other than silica lay 0.5 eV too low on silicon, on average, and 0.5 eV too high on germanium. Barriers for holes were 0.7 eV too high on average, and Al₂O₃'s and HfO₂'s on silicon 0.9 to 2.3 eV too high. Nine of the alloy channels weren't compared, SiGe among them. The channel's gap, which the barrier for electrons subtracts, is unchecked, as are the density, the permittivity and the bonds.", "properties": {}}, "caveats": ["By our own rule, a cell is partly crystallised if its cations' strongest Bragg peak is over half a perfect crystal's. Glassy ones have 0.15 to 0.4 of it, and some lie between.", "The hybrid's gaps of these glasses can miss those of real films by about 2 eV either way. Silica's is 9.9 eV against a measured 8.9 (Afanas'ev and Stesmans, 2000)."], "quench_ps": 13.8, "partly_crystallised": false, "density_g_cm3": 2.937, "optical_permittivity_zz": 2.403, "gap_ev": {"r2scan": 3.901, "hse06": 5.098, "dielectric_dependent_pbe0": 7.608, "dielectric_dependent_pbe0_with_vibrations": 7.367}, "cations": {"Ga": {"anions_around": 4.0, "median_bond_angstrom": 1.847}, "Si": {"anions_around": 4.0, "median_bond_angstrom": 1.624}}, "largest_force_left_ev_angstrom": 0.046, "structure_from_learned_potential": {"lattice_angstrom": [[11.86, 0.0, 0.0], [0.0, 11.86, 0.0], [0.0, 0.0, 11.86]], "sites_fractional": [["Si", 0.1003, 0.3435, 0.516], ["Ga", 0.5931, 0.8176, 0.6079], ["O", 0.1599, 0.5437, 0.0844], ["Si", 0.059, 0.7728, 0.3239], ["O", 0.3514, 0.5491, 0.6496], ["O", 0.1685, 0.7993, 0.3993], ["Si", 0.856, 0.3398, 0.4815], ["Si", 0.6368, 0.0611, 0.8763], ["Si", 0.0258, 0.9666, 0.6569], ["O", 0.2953, 0.7284, 0.7665], ["Si", 0.4197, 0.6152, 0.5482], ["O", 0.9367, 0.6484, 0.5736], ["O", 0.601, 0.8767, 0.0519], ["O", 0.1709, 0.9631, 0.9995], ["O", 0.6739, 0.9283, 0.864], ["O", 0.1117, 0.2482, 0.4098], ["O", 0.9808, 0.1198, 0.9776], ["O", 0.4262, 0.0891, 0.255], ["O", 0.5093, 0.7412, 0.1838], ["Si", 0.5315, 0.4255, 0.4382], ["O", 0.5339, 0.0988, 0.7981], ["O", 0.4717, 0.8944, 0.6838], ["O", 0.9631, 0.8598, 0.9671], ["Si", 0.3276, 0.0149, 0.3172], ["O", 0.9294, 0.6639, 0.0567], ["Si", 0.2628, 0.5988, 0.7423], ["O", 0.3374, 0.6654, 0.0372], ["O", 0.2567, 0.5413, 0.8707], ["O", 0.8558, 0.2452, 0.385], ["O", 0.98, 0.4485, 0.2092], ["O", 0.139, 0.5918, 0.6878], ["Si", 0.6173, 0.8286, 0.1775], ["Si", 0.6791, 0.4013, 0.6426], ["Ga", 0.4841, 0.1153, 0.1032], ["O", 0.1126, 0.0779, 0.6141], ["O", 0.1834, 0.2858, 0.6082], ["Si", 0.7877, 0.6763, 0.092], ["Si", 0.9177, 0.9604, 0.4298], ["O", 0.0211, 0.6387, 0.3197], ["Ga", 0.4232, 0.7964, 0.797], ["Ga", 0.6991, 0.2282, 0.0881], ["Si", 0.6402, 0.8157, 0.9349], ["O", 0.6592, 0.3324, 0.757], ["O", 0.5254, 0.6791, 0.603], ["O", 0.1132, 0.4691, 0.47], ["O", 0.8009, 0.3388, 0.1745], ["Ga", 0.76, 0.4604, 0.2696], ["O", 0.7509, 0.5136, 0.6656], ["O", 0.3706, 0.8898, 0.3518], ["Si", 0.3125, 0.9631, 0.9946], ["Ga", 0.154, 0.1016, 0.4622], ["O", 0.7307, 0.784, 0.6704], ["O", 0.3028, 0.1228, 0.7111], ["O", 0.6053, 0.101, 0.0067], ["Ga", 0.9844, 0.1959, 0.33], ["Ga", 0.1218, 0.9362, 0.1507], ["O", 0.7511, 0.3192, 0.5594], ["Ga", 0.0379, 0.5826, 0.1634], ["Si", 0.2212, 0.6117, 0.9836], ["O", 0.1202, 0.2124, 0.8115], ["Ga", 0.4143, 0.0276, 0.7472], ["O", 0.1249, 0.7067, 0.9493], ["O", 0.9562, 0.8401, 0.3803], ["O", 0.3412, 0.7104, 0.486], ["O", 0.8771, 0.299, 0.7977], ["O", 0.6234, 0.8903, 0.4798], ["O", 0.9858, 0.003, 0.1656], ["O", 0.9702, 0.3331, 0.5574], ["O", 0.3075, 0.7092, 0.2531], ["O", 0.7201, 0.3145, 0.9661], ["Si", 0.3785, 0.7447, 0.1407], ["Ga", 0.7942, 0.6536, 0.6508], ["O", 0.2137, 0.0134, 0.2434], ["O", 0.6159, 0.931, 0.265], ["O", 0.7983, 0.992, 0.3806], ["O", 0.0856, 0.8468, 0.6584], ["O", 0.4657, 0.3135, 0.398], ["Si", 0.99, 0.7306, 0.9392], ["O", 0.3573, 0.0861, 0.0264], ["Ga", 0.0319, 0.9836, 0.9162], ["Ga", 0.0389, 0.7028, 0.6872], ["O", 0.5652, 0.4198, 0.5722], ["Ga", 0.5277, 0.1974, 0.3273], ["O", 0.8605, 0.4644, 0.4121], ["Ga", 0.9858, 0.5551, 0.455], ["O", 0.7365, 0.7203, 0.9715], ["O", 0.0854, 0.7928, 0.1922], ["O", 0.7996, 0.1153, 0.1198], ["O", 0.9469, 0.6913, 0.8154], ["Si", 0.7502, 0.2734, 0.8406], ["O", 0.4461, 0.5324, 0.4421], ["O", 0.6364, 0.4465, 0.3529], ["Si", 0.9324, 0.3508, 0.13], ["O", 0.2969, 0.0763, 0.436], ["O", 0.9877, 0.2223, 0.1763], ["O", 0.3566, 0.9302, 0.8694], ["O", 0.54, 0.746, 0.8774], ["Si", 0.6597, 0.9792, 0.3878], ["O", 0.9749, 0.3528, 0.004], ["O", 0.7415, 0.7685, 0.1838], ["Ga", 0.9925, 0.2567, 0.8833], ["O", 0.0174, 0.0537, 0.3901], ["O", 0.991, 0.014, 0.7763], ["Si", 0.3023, 0.7733, 0.3749], ["O", 0.7439, 0.1352, 0.839], ["O", 0.613, 0.1039, 0.4072], ["O", 0.5682, 0.228, 0.176], ["Si", 0.9303, 0.1076, 0.1057], ["O", 0.9249, 0.968, 0.5651], ["O", 0.7667, 0.5591, 0.1527], ["Si", 0.1832, 0.18, 0.6981], ["O", 0.3471, 0.8726, 0.0935]]}, "structure_after_r2scan": {"lattice_angstrom": [[11.805, 0.088, 0.105], [0.088, 12.024, 0.077], [0.105, 0.077, 11.717]], "sites_fractional": [["Si", 0.0991, 0.3347, 0.5103], ["Ga", 0.5936, 0.8162, 0.6031], ["O", 0.1686, 0.5456, 0.0927], ["Si", 0.0579, 0.7719, 0.3278], ["O", 0.3609, 0.5532, 0.6541], ["O", 0.1652, 0.7957, 0.4065], ["Si", 0.8537, 0.3391, 0.4798], ["Si", 0.6398, 0.0609, 0.8731], ["Si", 0.0217, 0.9625, 0.6561], ["O", 0.2983, 0.7309, 0.7685], ["Si", 0.4254, 0.6159, 0.5465], ["O", 0.9381, 0.6406, 0.5757], ["O", 0.5988, 0.8765, 0.0491], ["O", 0.1718, 0.9693, 0.0032], ["O", 0.6832, 0.9306, 0.8626], ["O", 0.1087, 0.2417, 0.4033], ["O", 0.9733, 0.1206, 0.9753], ["O", 0.4244, 0.0883, 0.2555], ["O", 0.5116, 0.7462, 0.1901], ["Si", 0.526, 0.4243, 0.4348], ["O", 0.5345, 0.0922, 0.7947], ["O", 0.4725, 0.89, 0.6814], ["O", 0.969, 0.8624, 0.9769], ["Si", 0.3268, 0.0152, 0.321], ["O", 0.9352, 0.6678, 0.0646], ["Si", 0.2679, 0.603, 0.7453], ["O", 0.3463, 0.6683, 0.0408], ["O", 0.2636, 0.5465, 0.8757], ["O", 0.8518, 0.2495, 0.3799], ["O", 0.9802, 0.4469, 0.2068], ["O", 0.1455, 0.5952, 0.6886], ["Si", 0.6176, 0.8332, 0.1779], ["Si", 0.6723, 0.4005, 0.6398], ["Ga", 0.4851, 0.1143, 0.1021], ["O", 0.1092, 0.0715, 0.6116], ["O", 0.1821, 0.2755, 0.6023], ["Si", 0.7918, 0.6816, 0.0957], ["Si", 0.9132, 0.9586, 0.4309], ["O", 0.0228, 0.6384, 0.3217], ["Ga", 0.4251, 0.7964, 0.8013], ["Ga", 0.697, 0.2308, 0.0896], ["Si", 0.6466, 0.8185, 0.9324], ["O", 0.6531, 0.335, 0.758], ["O", 0.5371, 0.6756, 0.5903], ["O", 0.1133, 0.4603, 0.4667], ["O", 0.7996, 0.3439, 0.1694], ["Ga", 0.7612, 0.4607, 0.269], ["O", 0.7435, 0.5116, 0.6577], ["O", 0.3666, 0.8897, 0.354], ["Si", 0.3135, 0.9637, 0.9979], ["Ga", 0.1505, 0.0957, 0.4561], ["O", 0.7341, 0.7808, 0.6603], ["O", 0.3003, 0.1124, 0.7087], ["O", 0.6076, 0.1004, 0.0046], ["Ga", 0.9796, 0.1915, 0.328], ["Ga", 0.1211, 0.9407, 0.1565], ["O", 0.7474, 0.318, 0.5589], ["Ga", 0.0404, 0.5798, 0.167], ["Si", 0.2297, 0.6151, 0.9907], ["O", 0.1162, 0.2039, 0.8083], ["Ga", 0.4163, 0.0226, 0.7442], ["O", 0.1344, 0.7122, 0.9601], ["O", 0.9523, 0.838, 0.3849], ["O", 0.3437, 0.713, 0.4919], ["O", 0.875, 0.301, 0.7916], ["O", 0.6201, 0.8946, 0.4758], ["O", 0.9838, 0.0076, 0.1682], ["O", 0.9681, 0.3262, 0.5543], ["O", 0.3086, 0.7096, 0.2589], ["O", 0.7204, 0.3126, 0.9642], ["Si", 0.381, 0.7469, 0.1458], ["Ga", 0.7872, 0.6479, 0.6369], ["O", 0.2089, 0.0172, 0.2527], ["O", 0.6147, 0.9386, 0.2598], ["O", 0.7963, 0.9943, 0.3773], ["O", 0.0815, 0.8432, 0.6522], ["O", 0.4582, 0.3161, 0.3958], ["Si", 0.9992, 0.7359, 0.9476], ["O", 0.3589, 0.0838, 0.0273], ["Ga", 0.0322, 0.9857, 0.9197], ["Ga", 0.0385, 0.7013, 0.6891], ["O", 0.5577, 0.4169, 0.5703], ["Ga", 0.5202, 0.1994, 0.3264], ["O", 0.8596, 0.4649, 0.4133], ["Ga", 0.9876, 0.5498, 0.4558], ["O", 0.7433, 0.7249, 0.973], ["O", 0.088, 0.7987, 0.1966], ["O", 0.7958, 0.1194, 0.1286], ["O", 0.9569, 0.6957, 0.8255], ["Si", 0.748, 0.2736, 0.8362], ["O", 0.4448, 0.5344, 0.4377], ["O", 0.6352, 0.4399, 0.3507], ["Si", 0.9331, 0.3519, 0.1266], ["O", 0.2978, 0.0765, 0.441], ["O", 0.9853, 0.2233, 0.1729], ["O", 0.3595, 0.9281, 0.8722], ["O", 0.5503, 0.7494, 0.8715], ["Si", 0.6573, 0.9843, 0.3839], ["O", 0.9774, 0.3536, 0.9986], ["O", 0.7433, 0.7742, 0.1861], ["Ga", 0.9887, 0.256, 0.8795], ["O", 0.0126, 0.0509, 0.3901], ["O", 0.9882, 0.0066, 0.7782], ["Si", 0.3005, 0.7741, 0.3802], ["O", 0.7434, 0.1378, 0.8318], ["O", 0.6102, 0.1078, 0.4042], ["O", 0.562, 0.23, 0.173], ["Si", 0.9266, 0.1104, 0.1069], ["O", 0.9179, 0.9677, 0.5676], ["O", 0.7672, 0.5661, 0.1574], ["Si", 0.1806, 0.1703, 0.6935], ["O", 0.3448, 0.873, 0.0988]]}, "run_times": ["r²SCAN and HSE06 on the channel's crystal in our DFT code (8 atoms): 26 s on 16 vCPUs (Intel Xeon).", "melt, quench and vibrations of the glass with PET-MAD, 6 runs (112 atoms): 2,393 to 4,398 s each on 4 vCPUs (AMD EPYC).", "r²SCAN relaxation of the glass in our DFT code, 6 runs (112 atoms): 117 to 2,294 s each on 16 vCPUs (AMD EPYC, Intel Xeon).", "levels of the glass in our DFT code, once with HSE06 and twice with dielectric-dependent PBE0, 6 runs (112 atoms): 257 to 358 s each on 16 vCPUs (AMD EPYC).", "melt and quench of the insulator on the channel with PET-MAD, 10 runs (230 atoms): 650 to 1,259 s each on 16 vCPUs (AMD EPYC, Intel Xeon).", "r²SCAN relaxation of the stack in our DFT code, 10 runs (230 atoms): 175 to 527 s each on 16 vCPUs (AMD EPYC, Intel Xeon)."]}